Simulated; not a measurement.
{"formula": "Ba4GeSiS8", "space_group": "Pmc2_1", "property": "surface energy and band edges", "of": {"face": "(1 1 0)", "termination": "2 S (out of Ba2GeSiS4), with Ba2GeSiS2 (out of Ba2GeSiS4) at 1.90 Å and 3 S at 2.98 Å beneath it as cut"}, "method": {"name": "r²SCAN+rVV10 on a slab, with HSE06 for the band edges that are marked so", "program": "dft", "known_error": "In our tests on ten faces, ionisation energies were on average 0.4 eV off in HSE06 and 0.8 in r²SCAN, and up to 1.1 and 1.7 too low (MgO), and seven faces' affinities 0.3 and 0.4 eV off on average, and up to 0.9 and 1.2; the surface energy is untested."}, "notes": ["The band edges are the crystal's own, and leave out the face's states in the gap.", "The cut isn't flat, but goes round some atoms.", "The cut breaks 16.1 Ba–S (3.20 to 3.53 Å) bonds per nm², besides 4.8 Ba–S (3.95 to 3.97 Å) contacts, for the two new faces together.", "The slab is bare and stoichiometric. A learned potential (PET-OMat) chose its cut and starting positions, from which r²SCAN+rVV10 relaxed it, with its middle held. A reconstruction may have been missed.", "The remaining notes are on the crystal's structure and ground state.", "The gap in r²SCAN+rVV10 is typically 20 to 30% too narrow, by our tests."], "structure": {"cell": {"a": 6.797, "b": 12.151, "c": 8.944}, "sites": [["Ba", "2a", 0, 0.0796, 0], ["Ba", "2a", 0, 0.3285, 0.3545], ["Ba", "2b", 0.5, 0.1569, 0.6138], ["Ba", "2b", 0.5, 0.4207, 0.9607], ["Ge", "2a", 0, 0.3256, 0.7518], ["Si", "2b", 0.5, 0.1742, 0.2118], ["S", "2a", 0, 0.1539, 0.6685], ["S", "2a", 0, 0.3478, 0.9954], ["S", "2b", 0.5, 0.1542, 0.9765], ["S", "2b", 0.5, 0.3389, 0.2894], ["S", "4c", 0.2469, 0.1003, 0.3036], ["S", "4c", 0.2659, 0.3944, 0.6524]], "relaxed_in": "r²SCAN+rVV10", "starting_structure": "a calculated one from the Materials Project", "slab": {"atoms": 84, "thickness_A": 17.8, "surface_cell": {"a": 8.94, "b": 13.92, "gamma": 90.0}}}, "values": {"surface_energy_J_per_m2": 0.71, "ionisation_energy_eV": 6.72, "electron_affinity_eV": 3.79, "ionisation_energy_hse06_eV": 7.11, "electron_affinity_hse06_eV": 3.54, "gap_at_face_eV": 1.98, "filled_surface_states_above_valence_top_eV": 0.81, "empty_surface_states_below_conduction_bottom_eV": 0.14, "tensile_surface_stress_averaged_over_directions_N_per_m": 0.2, "outer_atoms_move_out_from_slab_middle_A": {"S": -0.02}}, "ground_state": {"method": "r²SCAN+rVV10", "program": "dft", "energy_above_hull_meV_per_atom": 10, "magnetic_order": "none"}, "notes_on_the_results": {"notes": ["Another cut of this face gives 0.57 J/m²."]}, "run_times": {"this_property": ["The learned potential PET-OMat, first guess at the structure, which DFT may not use (28 atoms): 8 s on 4 vCPUs (Intel Xeon).", "The learned potential PET-OMat, screening and relaxations of candidate slabs, 3 runs (at most 128 atoms): from 98 s (1 face) to 7.8 min (12 faces) on 16 vCPUs, summing to 12 min.", "r²SCAN+rVV10 relaxation in a fixed cell, 10 runs (cell with vacuum): from 17 s (28 atoms, 6 k-points, 4 steps) to 2.0 min (84 atoms, 4 k-points, 7 steps) on 16 vCPUs (AMD EPYC), summing to 9.3 min.", "r²SCAN+rVV10 single point, 6 runs (28 atoms): from 14 s (4 k-points, cell with vacuum) to 35 s (24 k-points) on 4 vCPUs (AMD EPYC), summing to 2.5 min.", "r²SCAN+rVV10 single point, 13 runs: from 16 s (56 atoms, 2 k-points, cell with vacuum) to 46 s (84 atoms, 6 k-points, cell with vacuum) on 16 vCPUs (AMD EPYC), summing to 6.7 min.", "r²SCAN+rVV10 single point with band energies, 5 runs (cell with vacuum): from 71 s (56 atoms, 9 k-points, bands at 16 k-points) to 2.7 min (84 atoms, 6 k-points, bands at 14 k-points) on 16 vCPUs (AMD EPYC), summing to 9.6 min.", "r²SCAN+rVV10 single point with band energies, 2 runs (28 atoms, bands at 1 k-point): 20 s (12 k-points) and 27 s (18 k-points) on 4 vCPUs (AMD EPYC).", "HSE06 single point with band energies (28 atoms, 18 k-points, bands at 2 k-points): 39 s on 32 vCPUs (AMD EPYC).", "HSE06 single point, 5 runs (cell with vacuum): from 20 s (28 atoms, 4 k-points) to 1.8 min (56 atoms, 2 k-points) on 16 vCPUs (AMD EPYC), summing to 4.7 min.", "Together these used 12 vCPU-hours.", "These runs were for 5 cuts of its faces together."]}}